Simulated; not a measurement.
{"title": "The resistivity that dilute O adds to Ni5Al3", "method": "Plane-wave PAW DFT in our DFT code, at 570 eV with a Fermi–Dirac smearing of 0.1 eV. In a small cell of 64 sites, r²SCAN relaxed each defect from one or more shaken starts with no symmetry, and the lowest end was searched for lower electronic and magnetic states in each functional but LAK, which is run without spin, and only where r²SCAN finds no moment. A moment that gains under 0.01 eV is dropped. That form, and up to two within 0.2 eV of it, were then relaxed with their symmetry held in a large cell of 192 sites at the crystal's own lattice, which chose between them. The resistivity is that of a lone defect in the infinite metal, to all orders in the large cell's self-consistent potential (on 4×4×4 k-points), and is averaged over its equivalent sites and orientations. One at.% is one defect for each 100 of the crystal's atoms. At the Al site 2b and the Al site 4j, a separate search in that small cell began with the guest in holes beside the empty site, or in the place of an unlike neighbour that had moved onto it. A few of its lowest new ends were further starts, and were ranked in the large cell too. One is taken if it's lower by about 0.02 eV or more. At the Al site 2b and the Al site 4j, a lower form of another sort, with the guest well off that site or a host atom off its own, is given separately, as a pair. Its gain is from the final runs, while the energies of the next lowest ends are the relaxations', so the two can differ. PBEsol, RPBE and LAK take the same structure, scaled to their own volume of the crystal. It's the cold, dilute limit, with no phonons, clusters or Kondo effect, and with no spin–orbit coupling unless that is named.", "our tests": "In our r²SCAN tests on about ten symmetric defects in six good metals, a denser mesh or a smearing of 0.04 eV changed the resistivity by at most 2%, and a cell of half the size by at most 4% (or 5% for one very weak scatterer). On 28 impurities' places, about twice as many fresh starts of the same kinds found nothing lower by more than about 0.01 eV, but other kinds of start often did. The functionals' spread is no bound on the error. For about 270 defects that have a moment in a nonmagnetic host, a smearing of 0.03 eV in the final runs changed the values by a median 1.5%, but about one value in eight by over 10%. Every guest between the sites also had a separate search, which began with it in a host atom's place. That found a lower form for about one in twelve, all in compounds, and their records give that form or tell of it. About half of all the guests between the sites also had a wider search in VASP, which led to a form lower than ours for about 4% of them, so some of the rest probably have one too. Where H, B, C, N, O, F, P, S, Cl or Ar stands for a host atom, it was also searched from farther off that site. That found a lower form or pair at about one site in five, as their records say. Other guests had that search only in a few roomy hosts. About 600 of the searched sites also had a wider search in VASP, which led to a still lower form or pair at about 4% of them, so some of the rest probably have one too.", "lab check": "This method passed its lab check on elemental metals. The main method differed from the measured residual resistivities of 67 solutes and vacancies, in 12 elemental metals, by 30% on average, where our limit for passing is 35%. The 6 vacancies were off by a factor of 1.6 on average (5 too high), and the 12 solutes in cobalt by a factor of 1.6 on average (11 too low). The worst was a magnetic solute, too low by a factor of 4.9 in r²SCAN, but within a quarter in three other functionals. The main method differed from 6 less certain values, among them Ru's only two, by a factor of 2.3 on average. We found no measurement for Rh, Ir or a compound.", "host": {"formula": "Ni5Al3", "structure": "space group Cmmm", "space group": "Cmmm (65)", "a, b and c in r²SCAN, Å": [6.561, 7.413, 3.732]}, "defects": [{"defect": "O between the sites", "the added resistivity in the dilute limit, in µΩ·cm per at.%, as a mean over directions": {"r²SCAN": 23.2, "PBEsol": 21.7, "RPBE": 22.3, "LAK": 24.4}, "the methods' range, as % of their mean": 12, "that resistivity along each axis, in r²SCAN": {"a": 19.7, "b": 31.5, "c": 18.3}, "that resistivity from the small cell, in r²SCAN": {"relaxed": 23.4}, "the relaxed defect, in r²SCAN": {"nearest atoms' distances from it, Å (and those of their sites in the perfect crystal)": ["1 Al at 1.73 (1.54)", "1 Al at 1.74 (1.50)", "1 Ni at 1.89 (1.60)", "1 Ni at 1.90 (1.65)"], "largest move of a host atom, Å": 0.29, "swelling of the crystal at a fixed number of sites, Å³, from the stress": 12.1}, "search": {"starts": 8, "of which ended in this form": 2, "next lowest ends, in r²SCAN": [{"eV higher, in the large cell": 0.05, "nearest atoms": {"Al": 3, "Ni": 3}, "shortest distance, Å": 1.89}, {"eV higher, in the large cell": 0.06, "nearest atoms": {"Al": 2, "Ni": 4}, "shortest distance, Å": 1.81}, {"eV higher, in the small cell": 0.04, "nearest atoms": {"Al": 3, "Ni": 2}, "shortest distance, Å": 1.78}]}}, {"defect": "O bound to a vacancy on the Al site 2b", "the added resistivity in the dilute limit, in µΩ·cm per at.%, as a mean over directions": {"r²SCAN": 36.9, "PBEsol": 35.5, "RPBE": 35.9, "LAK": 38.1}, "the methods' range, as % of their mean": 7, "that resistivity along each axis, in r²SCAN": {"a": 29.1, "b": 52.0, "c": 29.5}, "that resistivity from the small cell, in r²SCAN": {"relaxed": 37.4, "with the host's atoms left on their sites": 37.1}, "the relaxed defect, in r²SCAN": {"nearest atoms' distances from it, Å (and those of their sites in the perfect crystal)": ["1 Al at 1.80 (1.67)", "2 Ni at 1.99 (2.02)", "2 Ni at 2.10 (2.08)"], "largest move of a host atom, Å": 0.13, "distance from the site's middle, Å": 1.11, "swelling of the crystal at a fixed number of sites, Å³, from the stress": -1.5, "Bader charge, e": -1.31}, "search": {"starts": 6, "of which ended in this form": 4, "next lowest ends, in r²SCAN": [{"eV higher, in the small cell": 0.51, "nearest atoms": {"Ni": 4}, "shortest distance, Å": 1.89}]}, "doubts": ["Some of these results are doubtful; see the notes after them."], "notes_on_the_results": {"doubts": ["In r²SCAN it's only metastable, since the same atoms are 0.55 eV lower as a pair: O at a vacancy of Ni, near Ni on the Al site 2b."]}}, {"defect": "O bound to a vacancy on the Al site 4j", "the added resistivity in the dilute limit, in µΩ·cm per at.%, as a mean over directions": {"r²SCAN": 29.5, "PBEsol": 28.3, "RPBE": 28.8, "LAK": 31.1}, "the methods' range, as % of their mean": 10, "that resistivity along each axis, in r²SCAN": {"a": 24.7, "b": 45.9, "c": 17.9}, "that resistivity from the small cell, in r²SCAN": {"relaxed": 29.9, "with the host's atoms left on their sites": 29.4}, "the relaxed defect, in r²SCAN": {"nearest atoms' distances from it, Å (and those of their sites in the perfect crystal)": ["1 Al at 1.86 (1.79)", "2 Ni at 1.91 (1.82)", "2 Ni at 1.94 (1.87)"], "largest move of a host atom, Å": 0.12, "distance from the site's middle, Å": 1.49, "swelling of the crystal at a fixed number of sites, Å³, from the stress": 1.7, "Bader charge, e": -1.29}, "search": {"starts": 11, "of which ended in this form": 2, "next lowest ends, in r²SCAN": [{"eV higher, in the small cell": 0.34, "nearest atoms": {"Al": 1, "Ni": 4}, "shortest distance, Å": 1.82}, {"eV higher, in the small cell": 0.4, "nearest atoms": {"Al": 2, "Ni": 2}, "shortest distance, Å": 1.84}, {"eV higher, in the small cell": 0.43, "nearest atoms": {"Al": 1, "Ni": 4}, "shortest distance, Å": 1.77}]}, "doubts": ["Some of these results are doubtful; see the notes after them."], "notes_on_the_results": {"doubts": ["In r²SCAN it's only metastable, since the same atoms are 0.49 eV lower as a pair: O at a vacancy of Ni, near Ni on the Al site 4j."]}}, {"defect": "O bound to a vacancy on the Ni site 2a", "the added resistivity in the dilute limit, in µΩ·cm per at.%, as a mean over directions": {"r²SCAN": 31.9, "PBEsol": 29.8, "RPBE": 29.9, "LAK": 35.1}, "the methods' range, as % of their mean": 17, "that resistivity along each axis, in r²SCAN": {"a": 24.5, "b": 40.7, "c": 30.5}, "that resistivity from the small cell, in r²SCAN": {"relaxed": 31.8, "with the host's atoms left on their sites": 32.3}, "the relaxed defect, in r²SCAN": {"nearest atoms' distances from it, Å (and those of their sites in the perfect crystal)": ["2 Al at 1.86 (1.87)", "2 Ni at 1.94 (1.66)", "1 Al at 2.02 (2.09)"], "largest move of a host atom, Å": 0.29, "distance from the site's middle, Å": 1.62, "swelling of the crystal at a fixed number of sites, Å³, from the stress": 4.7, "Bader charge, e": -1.65}, "search": {"starts": 6, "of which ended in this form": 5, "next lowest ends, in r²SCAN": [{"eV higher, in the small cell": 0.83, "nearest atoms": {"Al": 1, "Ni": 4}, "shortest distance, Å": 1.81}]}}, {"defect": "O bound to a vacancy on the Ni site 4e", "the added resistivity in the dilute limit, in µΩ·cm per at.%, as a mean over directions": {"r²SCAN": 31.2, "PBEsol": 29.6, "RPBE": 29.9, "LAK": 33.4}, "the methods' range, as % of their mean": 12, "that resistivity along each axis, in r²SCAN": {"a": 21.6, "b": 48.1, "c": 23.9}, "that resistivity from the small cell, in r²SCAN": {"relaxed": 31.8, "with the host's atoms left on their sites": 31.0}, "the relaxed defect, in r²SCAN": {"nearest atoms' distances from it, Å (and those of their sites in the perfect crystal)": ["1 Al at 1.86 (1.88)", "2 Al at 1.89 (1.90)", "1 Ni at 1.97 (1.88)", "1 Ni at 2.07 (1.95)"], "largest move of a host atom, Å": 0.17, "distance from the site's middle, Å": 1.33, "swelling of the crystal at a fixed number of sites, Å³, from the stress": 3.0, "Bader charge, e": -1.67}, "search": {"starts": 6, "of which ended in this form": 2, "next lowest ends, in r²SCAN": [{"eV higher, in the large cell": 0.09, "nearest atoms": {"Ni": 2, "Al": 3}, "shortest distance, Å": 1.93}, {"eV higher, in the large cell": 0.26, "nearest atoms": {"Al": 2, "Ni": 2}, "shortest distance, Å": 1.83}]}}, {"defect": "O bound to a vacancy on the Ni site 4h", "the added resistivity in the dilute limit, in µΩ·cm per at.%, as a mean over directions": {"r²SCAN": 29.9, "PBEsol": 29.1, "RPBE": 29.4, "LAK": 30.8}, "the methods' range, as % of their mean": 6, "that resistivity along each axis, in r²SCAN": {"a": 21.6, "b": 44.1, "c": 24.0}, "that resistivity from the small cell, in r²SCAN": {"relaxed": 29.1, "with the host's atoms left on their sites": 25.8}, "the relaxed defect, in r²SCAN": {"nearest atoms' distances from it, Å (and those of their sites in the perfect crystal)": ["1 Al at 1.82 (1.69)", "2 Al at 1.82 (1.94)", "1 Ni at 2.04 (1.87)"], "largest move of a host atom, Å": 0.23, "distance from the site's middle, Å": 1.19, "swelling of the crystal at a fixed number of sites, Å³, from the stress": 3.0, "Bader charge, e": -1.75}, "search": {"starts": 7, "of which ended in this form": 2, "next lowest ends, in r²SCAN": [{"eV higher, in the large cell": 0.21, "nearest atoms": {"Al": 3, "Ni": 1}, "shortest distance, Å": 1.85}]}}], "lower pairs": [{"defect": "O at a vacancy of Ni, near Ni on the Al site 2b", "the added resistivity in the dilute limit, in µΩ·cm per at.%, as a mean over directions": {"r²SCAN": 39.3, "PBEsol": 40.4, "RPBE": 40.8}, "its energy less that of O bound to a vacancy on the Al site 2b, which has the same atoms, eV": {"r²SCAN": -0.55, "PBEsol": -0.65, "RPBE": -0.52}, "that resistivity along each axis, in r²SCAN": {"a": 31.2, "b": 53.4, "c": 33.3}, "that resistivity from the small cell, in r²SCAN": {"relaxed": 38.7}, "the cell's moment, μB": {"r²SCAN": 0.79, "PBEsol": 0, "RPBE": 0}, "the relaxed defect, in r²SCAN": {"nearest atoms' distances from it, Å (and those of their sites in the perfect crystal)": ["1 Al at 1.83 (1.86)", "1 Ni at 1.94 (1.14)", "2 Al at 1.98 (2.09)", "1 Ni at 2.01 (1.80)"], "largest move of a host atom, Å": 2.35, "distance from the site's middle, Å": 1.93, "its distance from the nearest site, which is Ni's, Å": 1.14, "host atoms that moved over 1 Å": ["Ni by 2.35 Å, to 0.08 Å from the nearest site, which is Al's"], "swelling of the crystal at a fixed number of sites, Å³, from the stress": -1.5, "Bader charge, e": -1.65}, "search": {"starts": 8, "of which ended in this form": 1, "next lowest ends, in r²SCAN": [{"eV higher, in the large cell": 0.03, "nearest atoms": {"Al": 3, "Ni": 2}, "shortest distance, Å": 1.87}, {"eV higher, in the large cell": 0.53, "nearest atoms": {"Al": 1, "Ni": 4}, "shortest distance, Å": 1.8}]}, "doubts": ["Some of these results are doubtful; see the notes after them."], "notes_on_the_results": {"doubts": ["In r²SCAN it lies 0.4 eV above two separate defects, O bound to a vacancy on the Ni site 4h and Ni on the Al site 2b, so it's probably only metastable against parting into those.", "Another form lies within 0.04 eV, and may be the real one.", "It has a moment only in r²SCAN, and r²SCAN tends to overstate metals' moments."]}}, {"defect": "O at a vacancy of Ni, near Ni on the Al site 4j", "the added resistivity in the dilute limit, in µΩ·cm per at.%, as a mean over directions": {"r²SCAN": 41.4, "PBEsol": 40.0, "RPBE": 40.4, "LAK": 43.3}, "the methods' range, as % of their mean": 8, "its energy less that of O bound to a vacancy on the Al site 4j, which has the same atoms, eV": {"r²SCAN": -0.49, "PBEsol": -0.71, "RPBE": -0.66}, "that resistivity along each axis, in r²SCAN": {"a": 31.5, "b": 61.5, "c": 31.1}, "that resistivity from the small cell, in r²SCAN": {"relaxed": 41.0}, "the relaxed defect, in r²SCAN": {"nearest atoms' distances from it, Å (and those of their sites in the perfect crystal)": ["1 Al at 1.83 (1.70)", "2 Al at 1.83 (1.94)", "1 Ni at 2.05 (1.87)"], "largest move of a host atom, Å": 2.43, "distance from the site's middle, Å": 3.57, "its distance from the nearest site, which is Ni's, Å": 1.18, "host atoms that moved over 1 Å": ["Ni by 2.43 Å, to 0.13 Å from the nearest site, which is Al's"], "swelling of the crystal at a fixed number of sites, Å³, from the stress": 0.4, "Bader charge, e": -1.75}, "search": {"starts": 14, "of which ended in this form": 1, "next lowest ends, in r²SCAN": [{"eV higher, in the large cell": 0.1, "nearest atoms": {"Al": 3, "Ni": 2}, "shortest distance, Å": 1.86}, {"eV higher, in the large cell": 0.17, "nearest atoms": {"Al": 2, "Ni": 2}, "shortest distance, Å": 1.83}, {"eV higher, in the large cell": 0.5, "nearest atoms": {"Al": 1, "Ni": 4}, "shortest distance, Å": 1.86}]}, "doubts": ["Some of these results are doubtful; see the notes after them."], "notes_on_the_results": {"doubts": ["In r²SCAN it lies 0.3 eV above two separate defects, O bound to a vacancy on the Ni site 4h and Ni on the Al site 4j, so it's probably only metastable against parting into those."]}}], "where it sits": {"about": "Each place's energy over the lowest one's, in eV, with any host atom that it replaces returned to the crystal. Vibrations are left out, and this doesn't say how much dissolves. Those of the lower pairs that have a displaced host atom are left out of all this, and can be the lowest near a bound. The energies depend on the host's chemical potentials, and are given at the two outer bounds, where one of its own point defects costs nothing. A compound that forms a second phase first can stop an eV or more short of either. A functional is left out if those defects lack it, or if in it they would form by themselves. A place that is lowest at both bounds is lowest at any composition, and otherwise these don't settle it.", "at the bound that is rich in Ni": {"between the sites": {"r²SCAN": 0.43, "PBEsol": 0.51, "RPBE": 0.44}, "bound to a vacancy on the Al site 2b": {"r²SCAN": 0.94, "PBEsol": 1.07, "RPBE": 0.97}, "bound to a vacancy on the Al site 4j": {"r²SCAN": 1.33, "PBEsol": 1.57, "RPBE": 1.38}, "bound to a vacancy on the Ni site 2a": {"r²SCAN": 0.7, "PBEsol": 0.82, "RPBE": 0.74}, "bound to a vacancy on the Ni site 4e": {"r²SCAN": 0.35, "PBEsol": 0.39, "RPBE": 0.4}, "bound to a vacancy on the Ni site 4h": {"r²SCAN": 0.0, "PBEsol": 0.0, "RPBE": 0.0}}, "at the bound that is rich in Al": {"between the sites": {"r²SCAN": 0.76, "PBEsol": 0.85, "RPBE": 0.77}, "bound to a vacancy on the Al site 2b": {"r²SCAN": 1.84, "PBEsol": 1.99, "RPBE": 1.83}, "bound to a vacancy on the Al site 4j": {"r²SCAN": 2.23, "PBEsol": 2.48, "RPBE": 2.25}, "bound to a vacancy on the Ni site 2a": {"r²SCAN": 0.7, "PBEsol": 0.82, "RPBE": 0.74}, "bound to a vacancy on the Ni site 4e": {"r²SCAN": 0.35, "PBEsol": 0.39, "RPBE": 0.4}, "bound to a vacancy on the Ni site 4h": {"r²SCAN": 0.0, "PBEsol": 0.0, "RPBE": 0.0}}, "halfway between those": {"between the sites": {"r²SCAN": 0.6, "PBEsol": 0.68, "RPBE": 0.61}, "bound to a vacancy on the Al site 2b": {"r²SCAN": 1.39, "PBEsol": 1.53, "RPBE": 1.4}, "bound to a vacancy on the Al site 4j": {"r²SCAN": 1.78, "PBEsol": 2.03, "RPBE": 1.82}, "bound to a vacancy on the Ni site 2a": {"r²SCAN": 0.7, "PBEsol": 0.82, "RPBE": 0.74}, "bound to a vacancy on the Ni site 4e": {"r²SCAN": 0.35, "PBEsol": 0.39, "RPBE": 0.4}, "bound to a vacancy on the Ni site 4h": {"r²SCAN": 0.0, "PBEsol": 0.0, "RPBE": 0.0}}}, "series": ["The resistivity of O between the sites in conductors for wiring", "The resistivity of foreign atoms between the sites of Ni5Al3", "The resistivity of O in place of an atom in conductors for wiring", "The resistivity of foreign atoms on the Al site 2b of Ni5Al3", "The resistivity of foreign atoms on the Al site 4j of Ni5Al3", "The resistivity of foreign atoms on the Ni site 2a of Ni5Al3", "The resistivity of foreign atoms on the Ni site 4e of Ni5Al3", "The resistivity of foreign atoms on the Ni site 4h of Ni5Al3", "The resistivity of O paired with a vacancy or a displaced atom in conductors for wiring"], "structures, in r²SCAN": {"crystal": {"primitive vectors, Å": [[0.0, 0.0, 3.7325], [3.2806, -3.7065, 0.0], [3.2806, 3.7065, 0.0]], "atoms, Å": ["Al 3.2806 0 0", "Al 3.2806 -2.067 1.8662", "Al 3.2806 2.067 1.8662", "Ni 0 0 0", "Ni 1.6403 1.8533 0", "Ni 1.6403 -1.8533 0", "Ni 1.8121 0 1.8662", "Ni 4.749 0 1.8662"], "supercell, in primitive vectors": [[-3, 1, -1], [3, 1, -1], [0, -1, -3]]}, "O between the sites": {"place in the crystal, Å": [2.67, 1.021, 0.983], "nearest atoms, from there": ["O 0 0 0", "Al 0.701 -1.185 -1.054", "Al 0.695 1.257 0.982", "Ni -1.019 -1.19 1.051", "Ni -1.155 0.995 -1.132", "Ni 2.235 -1.102 0.908", "Ni 2.356 0.881 -1.018", "Al -2.697 0.652 0.902", "Ni 0.633 2.725 -1.011", "Al 0.651 -1.038 2.748", "Ni -2.694 -1.024 -0.978", "Ni -1.039 0.819 2.773", "Al 0.631 1.062 -2.862", "Ni -1.24 2.731 0.871", "Ni -0.857 -1.019 -2.866", "Ni -1.041 -2.909 -0.971", "Al 0.624 -3.125 0.904", "Ni 2.258 0.828 2.755", "Ni 2.101 -1.008 -2.878", "Ni 2.484 2.742 0.871", "Ni 2.286 -2.923 -0.974", "Ni 0.601 2.72 2.797", "Al -2.741 -2.727 0.888", "Al -2.725 2.739 -1.005", "Al -2.704 0.623 -2.88", "Ni -2.718 -1.032 2.78", "Al 3.894 0.646 0.887"]}, "O bound to a vacancy on the Al site 2b": {"place in the crystal, Å": [3.281, 0.0, 0.0], "nearest atoms, from there": ["O 0 0.821 -0.751", "Ni -1.433 -0.062 -1.808", "Ni 1.433 -0.062 -1.808", "Ni -1.468 -0.004 1.812", "Ni 1.468 -0.004 1.812", "Ni -1.646 1.852 0.045", "Ni 1.646 1.852 0.045", "Ni 1.647 -1.86 0.001", "Ni -1.647 -1.86 0.001", "Al 0 -2.015 1.813", "Al 0 2.045 1.875", "Al 0 -2.103 -1.842", "Al 0 2.182 -1.923", "Ni 3.306 -0.012 0.008", "Ni -3.306 -0.012 0.008", "Al 0 -0.001 3.688", "Ni 0 -3.703 0.006", "Ni 0 3.732 0.021", "Al 0 -0.007 -3.733", "Al -3.255 1.627 -1.86", "Al 3.255 1.627 -1.86", "Al 3.272 -1.635 -1.857", "Al -3.272 -1.635 -1.857", "Al 3.277 1.632 1.86", "Al -3.277 1.632 1.86", "Al 3.277 -1.635 1.861", "Al -3.277 -1.635 1.861"]}, "O bound to a vacancy on the Al site 4j": {"place in the crystal, Å": [3.281, -2.067, 1.866], "nearest atoms, from there": ["O 0 -1.49 0", "Ni 1.911 -1.581 0", "Ni -1.911 -1.581 0", "Ni 0 -1.594 -1.935", "Ni 0 -1.594 1.935", "Ni -1.695 0.217 1.889", "Ni 1.695 0.217 -1.889", "Ni -1.695 0.217 -1.889", "Ni 1.695 0.217 1.889", "Ni -1.516 2.062 0", "Ni 1.516 2.062 0", "Al 0 1.976 1.803", "Al 0 1.976 -1.803", "Al 3.303 0.441 0", "Al -3.303 0.441 0", "Al 0 -3.349 0", "Al 0 0.006 3.737", "Al 0 0.006 -3.737", "Al 0 4.097 0", "Al -3.301 -1.642 1.896", "Al 3.301 -1.642 -1.896", "Al -3.301 -1.642 -1.896", "Al 3.301 -1.642 1.896", "Ni 1.643 -3.493 -1.876", "Ni -1.643 -3.493 -1.876", "Ni 1.643 -3.493 1.876", "Ni -1.643 -3.493 1.876"]}, "O bound to a vacancy on the Ni site 2a": {"place in the crystal, Å": [0.0, 0.0, 0.0], "nearest atoms, from there": ["O 0 1.621 0", "Al 0 -1.576 1.829", "Al 0 -1.576 -1.829", "Al 0 1.564 -1.855", "Al 0 1.564 1.855", "Ni -1.621 -1.835 0", "Ni 1.621 -1.835 0", "Ni 1.926 1.833 0", "Ni -1.926 1.833 0", "Ni -1.891 -0.016 -1.912", "Ni 1.891 -0.016 1.912", "Ni -1.891 -0.016 1.912", "Ni 1.891 -0.016 -1.912", "Al 3.333 -0.063 0", "Al -3.333 -0.063 0", "Al 0 3.64 0", "Al 0 -3.681 0", "Ni 0 -0.002 3.703", "Ni 0 -0.002 -3.703", "Al -3.29 -2.078 -1.867", "Al 3.29 -2.078 1.867", "Al -3.29 -2.078 1.867", "Al 3.29 -2.078 -1.867", "Al -3.327 2.067 -1.907", "Al 3.327 2.067 1.907", "Al -3.327 2.067 1.907", "Al 3.327 2.067 -1.907"]}, "O bound to a vacancy on the Ni site 4e": {"place in the crystal, Å": [1.64, 1.853, 0.0], "nearest atoms, from there": ["O -1.328 0.002 0", "Al -1.475 1.86 0", "Al 1.537 -1.845 0", "Al 1.571 0.214 1.84", "Al 1.571 0.214 -1.84", "Al -1.549 -0.196 -1.864", "Al -1.549 -0.196 1.864", "Ni 1.593 1.854 0", "Ni -1.621 -1.942 0", "Ni 0.197 -1.944 1.947", "Ni 0.197 -1.944 -1.947", "Ni -0.146 1.967 -1.972", "Ni -0.146 1.967 1.972", "Ni 3.223 -0.009 0", "Ni -3.399 -0.017 0", "Ni 0.008 0.006 3.714", "Ni 0.008 0.006 -3.714", "Ni 0.032 3.741 0", "Ni 0.013 -3.75 0", "Ni 3.07 -1.847 1.839", "Ni 3.07 -1.847 -1.839", "Ni -3.083 1.86 -1.837", "Ni -3.083 1.86 1.837", "Ni 3.426 1.838 1.857", "Ni 3.426 1.838 -1.857", "Al -1.64 -3.519 1.878", "Al -1.64 -3.519 -1.878"]}, "O bound to a vacancy on the Ni site 4h": {"place in the crystal, Å": [1.812, 0.0, 1.866], "nearest atoms, from there": ["O 1.116 -0.411 0", "Al 1.266 0.014 1.768", "Al 1.266 0.014 -1.768", "Al -1.656 1.578 0", "Al -1.714 -1.607 0", "Ni -1.765 0.003 1.884", "Ni -1.765 0.003 -1.884", "Al 1.431 -2.208 0", "Al 1.445 2.2 0", "Ni -0.164 1.954 1.925", "Ni -0.164 1.954 -1.925", "Ni -0.262 -1.97 1.967", "Ni -0.262 -1.97 -1.967", "Ni 3.107 0.031 0", "Ni -3.543 0.006 0", "Ni -0.015 -0.01 3.724", "Ni -0.015 -0.01 -3.724", "Ni -0.386 -3.726 0", "Ni -0.371 3.737 0", "Ni 3.048 1.833 1.839", "Ni 3.048 1.833 -1.839", "Ni 3.123 -1.842 -1.857", "Ni 3.123 -1.842 1.857", "Ni -3.406 -1.843 1.853", "Ni -3.406 -1.843 -1.853", "Ni -3.413 1.844 -1.847", "Ni -3.413 1.844 1.847"]}, "O at a vacancy of Ni, near Ni on the Al site 2b": {"place of the site that lost its atom, Å": [3.281, 0.0, 0.0], "nearest atoms, from there": ["Ni -0.072 0 -0.025", "O -0.33 0 1.898", "Ni 1.507 0 -1.833", "Ni -1.542 0 -1.875", "Ni 1.677 0 1.823", "Ni 1.68 -1.824 0.009", "Ni 1.68 1.824 0.009", "Ni -1.723 1.893 -0.087", "Ni -1.723 -1.893 -0.087", "Al -0.08 -1.958 1.793", "Al -0.08 1.958 1.793", "Al 0.003 -1.996 -1.804", "Al 0.003 1.996 -1.804", "Ni -3.295 0 -0.03", "Ni 3.359 0 -0.004", "Ni -0.003 -3.673 -0.001", "Ni -0.003 3.673 -0.001", "Al 0.009 0 -3.702", "Al -0.149 0 3.719", "Al -3.172 -1.575 1.871", "Al -3.172 1.575 1.871", "Al 3.297 -1.641 -1.863", "Al 3.297 1.641 -1.863", "Al -3.314 1.653 -1.894", "Al -3.314 -1.653 -1.894", "Al 3.336 -1.663 1.867", "Al 3.336 1.663 1.867", "Ni 1.611 1.819 3.703", "Ni 1.611 -1.819 3.703", "Ni -1.675 1.931 3.814", "Ni -1.675 -1.931 3.814"]}, "O at a vacancy of Ni, near Ni on the Al site 4j": {"place of the site that lost its atom, Å": [3.281, -2.067, 1.866], "nearest atoms, from there": ["Ni -0.1 0.089 0", "Ni 1.708 -1.591 0", "Ni -0.048 -1.609 -1.861", "Ni -0.048 -1.609 1.861", "Ni 1.628 0.195 -1.837", "Ni 1.628 0.195 1.837", "Ni -1.662 0.291 1.902", "Ni -1.662 0.291 -1.902", "Ni 1.508 2.07 0", "Ni -1.498 2.132 0", "Al 0.008 2.027 1.82", "Al 0.008 2.027 -1.82", "Al -0.099 -3.225 0", "Al -3.245 0.536 0", "Al 3.278 0.416 0", "O -2.924 -2.046 0", "Al 0 0.01 3.726", "Al 0 0.01 -3.726", "Al -3.103 -1.636 1.772", "Al -3.103 -1.636 -1.772", "Al 3.261 -1.643 -1.851", "Al 3.261 -1.643 1.851", "Al 0.009 4.14 0", "Ni 1.593 -3.473 -1.847", "Ni 1.593 -3.473 1.847", "Ni 3.281 2.062 -1.864", "Ni 3.281 2.062 1.864", "Ni -1.548 -3.599 -1.963", "Ni -1.548 -3.599 1.963", "Al -3.247 -3.843 0", "Ni -4.922 -1.607 0", "Ni -4.938 -3.482 1.859", "Ni -4.938 -3.482 -1.859"]}}, "run_times": ["r²SCAN relaxation of the perfect crystal in our DFT code (8 atoms): 43 s on 8 vCPUs (Intel Xeon).", "r²SCAN relaxations from several starts, without symmetry, in our DFT code, 11 runs (64 to 65 atoms): 447 to 3,571 s each on 16 vCPUs (AMD EPYC, AMD EPYC 9755, Intel Xeon, Intel Xeon 6975P-C).", "r²SCAN relaxation in our DFT code, 14 runs (192 to 193 atoms): 237 to 1,461 s each on 16 vCPUs (AMD EPYC, Intel Xeon, Intel Xeon 6975P-C).", "r²SCAN search for lower electronic states in our DFT code, 8 runs (64 to 65 atoms): 316 to 2,510 s each on 16 vCPUs (AMD EPYC, Intel Xeon, Intel Xeon 6975P-C).", "PBEsol stresses of the perfect crystal, for its volume, in our DFT code (8 atoms): 118 s on 8 vCPUs (Intel Xeon).", "PBEsol search for lower electronic states in our DFT code, 8 runs (64 to 65 atoms): 127 to 309 s each on 16 vCPUs (AMD EPYC, AMD EPYC 9755, Intel Xeon, Intel Xeon 6975P-C).", "RPBE stresses of the perfect crystal, for its volume, in our DFT code (8 atoms): 117 s on 8 vCPUs (Intel Xeon).", "RPBE search for lower electronic states in our DFT code, 8 runs (64 to 65 atoms): 156 to 593 s each on 16 vCPUs (AMD EPYC, AMD EPYC 9755, Intel Xeon, Intel Xeon 6975P-C).", "r²SCAN residual resistivity in our DFT code, in which at least one calculation stopped for want of memory, 4 runs: 7 to 796 s each on 16 vCPUs (AMD EPYC, Intel Xeon, Intel Xeon 6975P-C).", "r²SCAN residual resistivity in our DFT code, 4 runs (192 to 193 atoms): 38 to 94 s each on one H100.", "PBEsol residual resistivity in our DFT code, in which at least one calculation stopped for want of memory, 2 runs: 120 to 408 s each on 16 vCPUs (AMD EPYC, Intel Xeon).", "PBEsol residual resistivity in our DFT code, 2 runs (192 to 193 atoms): 37 to 50 s each on one H100.", "RPBE residual resistivity in our DFT code, in which at least one calculation stopped for want of memory, 2 runs: 220 to 422 s each on 16 vCPUs (AMD EPYC, AMD EPYC 9755).", "RPBE residual resistivity in our DFT code, 2 runs (192 to 193 atoms): 37 to 43 s each on one H100.", "LAK stresses of the perfect crystal, for its volume, in our DFT code (8 atoms): 35 s on 8 vCPUs (AMD EPYC).", "LAK residual resistivity in our DFT code, in which at least one calculation stopped for want of memory, 6 runs: 119 to 747 s each on 16 vCPUs (AMD EPYC, Intel Xeon, Intel Xeon 6975P-C).", "LAK residual resistivity in our DFT code, 6 runs (192 to 193 atoms): 42 to 65 s each on one H100.", "r²SCAN residual resistivity in our DFT code, 17 runs (64 to 192 atoms): 102 to 2,068 s each on 16 vCPUs (AMD EPYC, AMD EPYC 9R45, Intel Xeon, Intel Xeon 6975P-C, Intel Xeon Platinum 8375C, Intel Xeon Platinum 8488C).", "r²SCAN single point on the perfect supercell in our DFT code, 2 runs (64 to 192 atoms): 22 to 80 s each on 16 vCPUs (AMD EPYC).", "PBEsol single point on the perfect supercell in our DFT code (192 atoms): 76 s on 16 vCPUs (AMD EPYC).", "RPBE single point on the perfect supercell in our DFT code (192 atoms): 80 s on 16 vCPUs (AMD EPYC).", "r²SCAN stresses of the perfect crystal, for its volume, in our DFT code (8 atoms): 92 s on 8 vCPUs (AMD EPYC).", "PBEsol residual resistivity in our DFT code, 6 runs (192 atoms): 456 to 1,465 s each on 16 vCPUs (AMD EPYC, AMD EPYC 9755, AMD EPYC 9R45, Intel Xeon, Intel Xeon 6975P-C).", "RPBE residual resistivity in our DFT code, 6 runs (192 atoms): 507 to 1,162 s each on 16 vCPUs (AMD EPYC, Intel Xeon, Intel Xeon 6975P-C).", "LAK residual resistivity in our DFT code (192 atoms): 1,402 s on 16 vCPUs (AMD EPYC 9755).", "r²SCAN relaxation in our DFT code, in which at least one calculation stopped for want of memory, 2 runs: 448 to 481 s each on 16 vCPUs (AMD EPYC).", "r²SCAN relaxation in our DFT code, 2 runs (192 atoms): 44 to 53 s each on one H100."]}